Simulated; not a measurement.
{"series": "On HfF₄(-111), one Hf atom takes one acac after another", "what_changes": "their number", "about": "These values are gathered from the members' own records, and the series may have further members that aren't given here. A pair of members is compared in the methods that have both. The methods disagree on it if two put it in opposite orders, each by more than any stated margin, and it's otherwise too close to tell if one is within that margin. Signs are counted likewise. A percentage is null where the mean size is within the margin. Agreement between methods doesn't show that they're right.", "quantities": [{"quantity": "the energy to take up the last ligand from its acid, in eV", "methods_and_checks": ["A model of a step in thermal atomic layer etching. Materials and reagents are varied systematically, so this pair needn't be a known or workable etch. Each value is the energy of its equation's right side less the left, so a large positive one is a very unfavourable step. What isn't in square brackets is a gas. Each gas is the one written molecule, though some would condense or form dimers, as those of Al and Ga do strongly. Plane-wave PAW DFT, with no zero-point terms. Learned potentials proposed the structures, r²SCAN+rVV10 converged them, and any other method is a single point on those. RPBE has no dispersion term, so can put a state that dispersion binds, as it does a large adsorbed molecule, far too high. This sort missed our check against the temperatures at which chlorosilanes and TiCl₄ begin to etch fluoride powders, which tests only an order. Over 17 cases, the energy of an atom's whole removal from one flat face in r²SCAN+rVV10 put 28 of 38 like pairs (74%) in the measured order, where the mark was 75% and chance gives 50%. Those cases rest on seven slabs, and no other ligand or sort of surface was tested. With two or more ligands on the atom, one search alone can miss a far lower form. "], "members": [{"member": "1", "note": "[surface] + Hacac → [Hf with 1 acac] + HF. acac is acetylacetonate. This slab ends otherwise than ZrF₄'s of the same face, with two terminal F on the site for one, so their difference isn't the element's.", "r²SCAN+rVV10": -0.87, "HSE06-D3(BJ)": -0.87, "rev-vdW-DF2": -0.67, "RPBE": 0.13, "ωB97M-V": -0.95}, {"member": "2", "note": "[Hf with 1 acac] + Hacac → [Hf with 2 acac] + HF. acac is acetylacetonate. This slab ends otherwise than ZrF₄'s of the same face, with two terminal F on the site for one, so their difference isn't the element's.", "r²SCAN+rVV10": -0.46, "HSE06-D3(BJ)": -0.5, "rev-vdW-DF2": -0.31, "RPBE": 0.52, "ωB97M-V": -0.57}, {"member": "3", "note": "[Hf with 2 acac] + Hacac → [Hf with 3 acac] + HF. acac is acetylacetonate. By a learned potential, the surface with 3 acac on its Hf atom and 3 F fewer is metastable by about 0.6 eV. This slab ends otherwise than ZrF₄'s of the same face, with two terminal F on the site for one, so their difference isn't the element's.", "r²SCAN+rVV10": 0.23, "HSE06-D3(BJ)": 0.42, "rev-vdW-DF2": 0.52, "RPBE": 2.31, "ωB97M-V": 0.16}, {"member": "4", "note": "[Hf with 3 acac] + Hacac → [Hf with 4 acac] + HF. With 4 acac, 1 of the surface's own F has gone to a new site, and that state's energy includes this, on which the methods can differ much. acac is acetylacetonate. By a learned potential, the surface with 4 acac on its Hf atom and 4 F fewer is metastable by about 0.7 eV. This slab ends otherwise than ZrF₄'s of the same face, with two terminal F on the site for one, so their difference isn't the element's. Its own record lists a doubt.", "r²SCAN+rVV10": 0.54, "HSE06-D3(BJ)": 0.69, "rev-vdW-DF2": 0.75, "RPBE": 2.16, "ωB97M-V": 0.35}], "agreement": {"margin": 0.03, "all methods but RPBE": {"on_each_member's_sign": {"agree": 4, "disagree": 0}, "on_each_pair's_order": {"agree": 6, "disagree": 0}}, "all methods": {"on_each_member's_sign": {"agree": 2, "disagree": 2}, "on_each_pair's_order": {"agree": 5, "disagree": 1}}, "HSE06-D3(BJ) against r²SCAN+rVV10": {"on_each_member's_sign": {"agree": 4, "disagree": 0}, "on_each_pair's_order": {"agree": 6, "disagree": 0}, "mean_difference": 0.075, "mean_absolute_difference_as_percent_of_the_mean_size": 18.1, "mean_absolute_difference_in_changes_between_members_as_percent_of_their_mean_size": 17.1}, "rev-vdW-DF2 against r²SCAN+rVV10": {"on_each_member's_sign": {"agree": 4, "disagree": 0}, "on_each_pair's_order": {"agree": 6, "disagree": 0}, "mean_difference": 0.212, "mean_absolute_difference_as_percent_of_the_mean_size": 40.5, "mean_absolute_difference_in_changes_between_members_as_percent_of_their_mean_size": 8.7}, "ωB97M-V against r²SCAN+rVV10": {"on_each_member's_sign": {"agree": 4, "disagree": 0}, "on_each_pair's_order": {"agree": 6, "disagree": 0}, "mean_difference": -0.112, "mean_absolute_difference_as_percent_of_the_mean_size": 21.4, "mean_absolute_difference_in_changes_between_members_as_percent_of_their_mean_size": 7.9}, "RPBE against r²SCAN+rVV10": {"on_each_member's_sign": {"agree": 2, "disagree": 2}, "on_each_pair's_order": {"agree": 5, "disagree": 1}, "mean_difference": 1.42, "mean_absolute_difference_as_percent_of_the_mean_size": 270.5, "mean_absolute_difference_in_changes_between_members_as_percent_of_their_mean_size": 79.7}}}, {"quantity": "the energy for the atom to leave with its ligands, in eV", "methods_and_checks": ["A model of a step in thermal atomic layer etching. Materials and reagents are varied systematically, so this pair needn't be a known or workable etch. Each value is the energy of its equation's right side less the left, so a large positive one is a very unfavourable step. What isn't in square brackets is a gas. Each gas is the one written molecule, though some would condense or form dimers, as those of Al and Ga do strongly. Plane-wave PAW DFT, with no zero-point terms. Learned potentials proposed the structures, r²SCAN+rVV10 converged them, and any other method is a single point on those. RPBE has no dispersion term, so can put a state that dispersion binds, as it does a large adsorbed molecule, far too high. This sort missed our check against the temperatures at which chlorosilanes and TiCl₄ begin to etch fluoride powders, which tests only an order. Over 17 cases, the energy of an atom's whole removal from one flat face in r²SCAN+rVV10 put 28 of 38 like pairs (74%) in the measured order, where the mark was 75% and chance gives 50%. Those cases rest on seven slabs, and no other ligand or sort of surface was tested. With two or more ligands on the atom, one search alone can miss a far lower form. "], "members": [{"member": "1", "note": "[Hf with 1 acac] → [vacancy] + HfF₃(acac). This slab ends otherwise than ZrF₄'s of the same face, with two terminal F on the site for one, so their difference isn't the element's.", "r²SCAN+rVV10": 3.53, "HSE06-D3(BJ)": 3.37, "rev-vdW-DF2": 2.85, "RPBE": 1.08, "ωB97M-V": 3.53}, {"member": "2", "note": "[Hf with 2 acac] → [vacancy] + HfF₂(acac)₂. This slab ends otherwise than ZrF₄'s of the same face, with two terminal F on the site for one, so their difference isn't the element's.", "r²SCAN+rVV10": 3.72, "HSE06-D3(BJ)": 3.6, "rev-vdW-DF2": 2.98, "RPBE": 0.69, "ωB97M-V": 3.72}, {"member": "3", "note": "[Hf with 3 acac] → [vacancy] + HfF(acac)₃. By a learned potential, the surface with 3 acac on its Hf atom and 3 F fewer is metastable by about 0.6 eV. This slab ends otherwise than ZrF₄'s of the same face, with two terminal F on the site for one, so their difference isn't the element's.", "r²SCAN+rVV10": 3.75, "HSE06-D3(BJ)": 3.5, "rev-vdW-DF2": 2.82, "RPBE": -0.82, "ωB97M-V": 3.75}, {"member": "4", "note": "[Hf with 4 acac] → [vacancy] + Hf(acac)₄. With 4 acac, 1 of the surface's own F has gone to a new site, and that state's energy includes this, on which the methods can differ much. By a learned potential, the surface with 4 acac on its Hf atom and 4 F fewer is metastable by about 0.7 eV. This slab ends otherwise than ZrF₄'s of the same face, with two terminal F on the site for one, so their difference isn't the element's. Its own record lists a doubt.", "r²SCAN+rVV10": 3.48, "HSE06-D3(BJ)": 3.11, "rev-vdW-DF2": 2.41, "RPBE": -2.06, "ωB97M-V": 3.52}], "agreement": {"margin": 0.03, "all methods but RPBE": {"on_each_member's_sign": {"agree": 4, "disagree": 0}, "on_each_pair's_order": {"agree": 3, "disagree": 0, "too_close_to_tell": 3}}, "all methods": {"on_each_member's_sign": {"agree": 2, "disagree": 2}, "on_each_pair's_order": {"agree": 2, "disagree": 2, "too_close_to_tell": 2}}, "HSE06-D3(BJ) against r²SCAN+rVV10": {"on_each_member's_sign": {"agree": 4, "disagree": 0}, "on_each_pair's_order": {"agree": 5, "disagree": 0, "too_close_to_tell": 1}, "mean_difference": -0.225, "mean_absolute_difference_as_percent_of_the_mean_size": 6.2, "mean_absolute_difference_in_changes_between_members_as_percent_of_their_mean_size": 84.0}, "rev-vdW-DF2 against r²SCAN+rVV10": {"on_each_member's_sign": {"agree": 4, "disagree": 0}, "on_each_pair's_order": {"agree": 4, "disagree": 0, "too_close_to_tell": 2}, "mean_difference": -0.855, "mean_absolute_difference_as_percent_of_the_mean_size": 23.6, "mean_absolute_difference_in_changes_between_members_as_percent_of_their_mean_size": 136.0}, "ωB97M-V against r²SCAN+rVV10": {"on_each_member's_sign": {"agree": 4, "disagree": 0}, "on_each_pair's_order": {"agree": 4, "disagree": 0, "too_close_to_tell": 2}, "mean_difference": 0.01, "mean_absolute_difference_as_percent_of_the_mean_size": 0.3, "mean_absolute_difference_in_changes_between_members_as_percent_of_their_mean_size": 12.0}, "RPBE against r²SCAN+rVV10": {"on_each_member's_sign": {"agree": 2, "disagree": 2}, "on_each_pair's_order": {"agree": 3, "disagree": 2, "too_close_to_tell": 1}, "mean_difference": -3.9, "mean_absolute_difference_as_percent_of_the_mean_size": 107.7, "mean_absolute_difference_in_changes_between_members_as_percent_of_their_mean_size": 1081.0}}}, {"quantity": "the energy of the whole removal from this site, in eV", "methods_and_checks": ["A model of a step in thermal atomic layer etching. Materials and reagents are varied systematically, so this pair needn't be a known or workable etch. Each value is the energy of its equation's right side less the left, so a large positive one is a very unfavourable step. What isn't in square brackets is a gas. Each gas is the one written molecule, though some would condense or form dimers, as those of Al and Ga do strongly. Plane-wave PAW DFT, with no zero-point terms. Learned potentials proposed the structures, r²SCAN+rVV10 converged them, and any other method is a single point on those. RPBE has no dispersion term, so can put a state that dispersion binds, as it does a large adsorbed molecule, far too high. This sort missed our check against the temperatures at which chlorosilanes and TiCl₄ begin to etch fluoride powders, which tests only an order. Over 17 cases, the energy of an atom's whole removal from one flat face in r²SCAN+rVV10 put 28 of 38 like pairs (74%) in the measured order, where the mark was 75% and chance gives 50%. Those cases rest on seven slabs, and no other ligand or sort of surface was tested. With two or more ligands on the atom, one search alone can miss a far lower form. "], "members": [{"member": "1", "note": "[surface] + Hacac → [vacancy] + HfF₃(acac) + HF. This slab ends otherwise than ZrF₄'s of the same face, with two terminal F on the site for one, so their difference isn't the element's.", "r²SCAN+rVV10": 2.66, "HSE06-D3(BJ)": 2.5, "rev-vdW-DF2": 2.17, "RPBE": 1.21, "ωB97M-V": 2.57}, {"member": "2", "note": "[surface] + 2 Hacac → [vacancy] + HfF₂(acac)₂ + 2 HF. This slab ends otherwise than ZrF₄'s of the same face, with two terminal F on the site for one, so their difference isn't the element's.", "r²SCAN+rVV10": 2.38, "HSE06-D3(BJ)": 2.24, "rev-vdW-DF2": 2.0, "RPBE": 1.34, "ωB97M-V": 2.19}, {"member": "3", "note": "[surface] + 3 Hacac → [vacancy] + HfF(acac)₃ + 3 HF. This slab ends otherwise than ZrF₄'s of the same face, with two terminal F on the site for one, so their difference isn't the element's.", "r²SCAN+rVV10": 2.65, "HSE06-D3(BJ)": 2.55, "rev-vdW-DF2": 2.36, "RPBE": 2.14, "ωB97M-V": 2.39}, {"member": "4", "note": "[surface] + 4 Hacac → [vacancy] + Hf(acac)₄ + 4 HF. This slab ends otherwise than ZrF₄'s of the same face, with two terminal F on the site for one, so their difference isn't the element's. Its own record lists a doubt.", "r²SCAN+rVV10": 2.92, "HSE06-D3(BJ)": 2.85, "rev-vdW-DF2": 2.7, "RPBE": 3.05, "ωB97M-V": 2.51}], "agreement": {"margin": 0.03, "all methods but RPBE": {"on_each_member's_sign": {"agree": 4, "disagree": 0}, "on_each_pair's_order": {"agree": 4, "disagree": 2}}, "all methods": {"on_each_member's_sign": {"agree": 4, "disagree": 0}, "on_each_pair's_order": {"agree": 3, "disagree": 3}}, "HSE06-D3(BJ) against r²SCAN+rVV10": {"on_each_member's_sign": {"agree": 4, "disagree": 0}, "on_each_pair's_order": {"agree": 5, "disagree": 0, "too_close_to_tell": 1}, "mean_difference": -0.117, "mean_absolute_difference_as_percent_of_the_mean_size": 4.4, "mean_absolute_difference_in_changes_between_members_as_percent_of_their_mean_size": 19.0}, "rev-vdW-DF2 against r²SCAN+rVV10": {"on_each_member's_sign": {"agree": 4, "disagree": 0}, "on_each_pair's_order": {"agree": 5, "disagree": 0, "too_close_to_tell": 1}, "mean_difference": -0.345, "mean_absolute_difference_as_percent_of_the_mean_size": 13.0, "mean_absolute_difference_in_changes_between_members_as_percent_of_their_mean_size": 55.2}, "ωB97M-V against r²SCAN+rVV10": {"on_each_member's_sign": {"agree": 4, "disagree": 0}, "on_each_pair's_order": {"agree": 4, "disagree": 1, "too_close_to_tell": 1}, "mean_difference": -0.238, "mean_absolute_difference_as_percent_of_the_mean_size": 9.0, "mean_absolute_difference_in_changes_between_members_as_percent_of_their_mean_size": 63.2}, "RPBE against r²SCAN+rVV10": {"on_each_member's_sign": {"agree": 4, "disagree": 0}, "on_each_pair's_order": {"agree": 4, "disagree": 1, "too_close_to_tell": 1}, "mean_difference": -0.718, "mean_absolute_difference_as_percent_of_the_mean_size": 29.5, "mean_absolute_difference_in_changes_between_members_as_percent_of_their_mean_size": 323.3}}}, {"quantity": "the energy of the whole removal from the bulk crystal, in eV", "methods_and_checks": ["A model of a step in thermal atomic layer etching. Materials and reagents are varied systematically, so this pair needn't be a known or workable etch. Each value is the energy of its equation's right side less the left, so a large positive one is a very unfavourable step. What isn't in square brackets is a gas. Each gas is the one written molecule, though some would condense or form dimers, as those of Al and Ga do strongly. Plane-wave PAW DFT, with no zero-point terms. Learned potentials proposed the structures, r²SCAN+rVV10 converged them, and any other method is a single point on those. RPBE has no dispersion term, so can put a state that dispersion binds, as it does a large adsorbed molecule, far too high. This sort missed our check against the temperatures at which chlorosilanes and TiCl₄ begin to etch fluoride powders, which tests only an order. Over 17 cases, the energy of an atom's whole removal from one flat face in r²SCAN+rVV10 put 28 of 38 like pairs (74%) in the measured order, where the mark was 75% and chance gives 50%. Those cases rest on seven slabs, and no other ligand or sort of surface was tested. With two or more ligands on the atom, one search alone can miss a far lower form. "], "members": [{"member": "1", "note": "[Hf's share of the crystal] + Hacac → HfF₃(acac) + HF.", "r²SCAN+rVV10": 2.43, "HSE06-D3(BJ)": 2.09, "rev-vdW-DF2": 1.8, "RPBE": 0.53, "ωB97M-V": 2.39}, {"member": "2", "note": "[Hf's share of the crystal] + 2 Hacac → HfF₂(acac)₂ + 2 HF.", "r²SCAN+rVV10": 2.15, "HSE06-D3(BJ)": 1.83, "rev-vdW-DF2": 1.63, "RPBE": 0.67, "ωB97M-V": 2.01}, {"member": "3", "note": "[Hf's share of the crystal] + 3 Hacac → HfF(acac)₃ + 3 HF.", "r²SCAN+rVV10": 2.41, "HSE06-D3(BJ)": 2.14, "rev-vdW-DF2": 1.99, "RPBE": 1.46, "ωB97M-V": 2.21}, {"member": "4", "note": "[Hf's share of the crystal] + 4 Hacac → Hf(acac)₄ + 4 HF. Its own record lists a doubt.", "r²SCAN+rVV10": 2.68, "HSE06-D3(BJ)": 2.44, "rev-vdW-DF2": 2.33, "RPBE": 2.37, "ωB97M-V": 2.33}], "agreement": {"margin": 0.03, "all methods but RPBE": {"on_each_member's_sign": {"agree": 4, "disagree": 0}, "on_each_pair's_order": {"agree": 4, "disagree": 2}}, "all methods": {"on_each_member's_sign": {"agree": 4, "disagree": 0}, "on_each_pair's_order": {"agree": 3, "disagree": 3}}, "HSE06-D3(BJ) against r²SCAN+rVV10": {"on_each_member's_sign": {"agree": 4, "disagree": 0}, "on_each_pair's_order": {"agree": 5, "disagree": 0, "too_close_to_tell": 1}, "mean_difference": -0.293, "mean_absolute_difference_as_percent_of_the_mean_size": 12.1, "mean_absolute_difference_in_changes_between_members_as_percent_of_their_mean_size": 21.7}, "rev-vdW-DF2 against r²SCAN+rVV10": {"on_each_member's_sign": {"agree": 4, "disagree": 0}, "on_each_pair's_order": {"agree": 5, "disagree": 0, "too_close_to_tell": 1}, "mean_difference": -0.48, "mean_absolute_difference_as_percent_of_the_mean_size": 19.9, "mean_absolute_difference_in_changes_between_members_as_percent_of_their_mean_size": 58.4}, "ωB97M-V against r²SCAN+rVV10": {"on_each_member's_sign": {"agree": 4, "disagree": 0}, "on_each_pair's_order": {"agree": 4, "disagree": 1, "too_close_to_tell": 1}, "mean_difference": -0.183, "mean_absolute_difference_as_percent_of_the_mean_size": 7.5, "mean_absolute_difference_in_changes_between_members_as_percent_of_their_mean_size": 61.5}, "RPBE against r²SCAN+rVV10": {"on_each_member's_sign": {"agree": 4, "disagree": 0}, "on_each_pair's_order": {"agree": 4, "disagree": 1, "too_close_to_tell": 1}, "mean_difference": -1.16, "mean_absolute_difference_as_percent_of_the_mean_size": 48.0, "mean_absolute_difference_in_changes_between_members_as_percent_of_their_mean_size": 329.2}}}, {"quantity": "the energy to take up the last ligand from another reagent, in eV", "methods_and_checks": ["A model of a step in thermal atomic layer etching. Materials and reagents are varied systematically, so this pair needn't be a known or workable etch. Each value is the energy of its equation's right side less the left, so a large positive one is a very unfavourable step. What isn't in square brackets is a gas. Each gas is the one written molecule, though some would condense or form dimers, as those of Al and Ga do strongly. Plane-wave PAW DFT, with no zero-point terms. Learned potentials proposed the structures, r²SCAN+rVV10 converged them, and any other method is a single point on those. RPBE has no dispersion term, so can put a state that dispersion binds, as it does a large adsorbed molecule, far too high. This sort missed our check against the temperatures at which chlorosilanes and TiCl₄ begin to etch fluoride powders, which tests only an order. Over 17 cases, the energy of an atom's whole removal from one flat face in r²SCAN+rVV10 put 28 of 38 like pairs (74%) in the measured order, where the mark was 75% and chance gives 50%. Those cases rest on seven slabs, and no other ligand or sort of surface was tested. With two or more ligands on the atom, one search alone can miss a far lower form. "], "members": [{"member": "1", "note": "[surface] + Sn(acac)₂ → [Hf with 1 acac] + SnF(acac). This slab ends otherwise than ZrF₄'s of the same face, with two terminal F on the site for one, so their difference isn't the element's.", "r²SCAN+rVV10": -1.1, "HSE06-D3(BJ)": -1.09, "rev-vdW-DF2": -0.94, "RPBE": -0.44, "ωB97M-V": -1.1}, {"member": "2", "note": "[Hf with 1 acac] + Sn(acac)₂ → [Hf with 2 acac] + SnF(acac). This slab ends otherwise than ZrF₄'s of the same face, with two terminal F on the site for one, so their difference isn't the element's.", "r²SCAN+rVV10": -0.69, "HSE06-D3(BJ)": -0.73, "rev-vdW-DF2": -0.57, "RPBE": -0.05, "ωB97M-V": -0.72}, {"member": "3", "note": "[Hf with 2 acac] + Sn(acac)₂ → [Hf with 3 acac] + SnF(acac). By a learned potential, the surface with 3 acac on its Hf atom and 3 F fewer is metastable by about 0.6 eV. This slab ends otherwise than ZrF₄'s of the same face, with two terminal F on the site for one, so their difference isn't the element's.", "r²SCAN+rVV10": 0.0, "HSE06-D3(BJ)": 0.19, "rev-vdW-DF2": 0.26, "RPBE": 1.74, "ωB97M-V": 0.01}, {"member": "4", "note": "[Hf with 3 acac] + Sn(acac)₂ → [Hf with 4 acac] + SnF(acac). With 4 acac, 1 of the surface's own F has gone to a new site, and that state's energy includes this, on which the methods can differ much. By a learned potential, the surface with 4 acac on its Hf atom and 4 F fewer is metastable by about 0.7 eV. This slab ends otherwise than ZrF₄'s of the same face, with two terminal F on the site for one, so their difference isn't the element's. Its own record lists a doubt.", "r²SCAN+rVV10": 0.31, "HSE06-D3(BJ)": 0.46, "rev-vdW-DF2": 0.49, "RPBE": 1.59, "ωB97M-V": 0.2}], "agreement": {"margin": 0.03, "all methods but RPBE": {"on_each_member's_sign": {"agree": 3, "disagree": 0, "too_close_to_tell": 1}, "on_each_pair's_order": {"agree": 6, "disagree": 0}}, "all methods": {"on_each_member's_sign": {"agree": 3, "disagree": 0, "too_close_to_tell": 1}, "on_each_pair's_order": {"agree": 5, "disagree": 1}}, "HSE06-D3(BJ) against r²SCAN+rVV10": {"on_each_member's_sign": {"agree": 3, "disagree": 0, "too_close_to_tell": 1}, "on_each_pair's_order": {"agree": 6, "disagree": 0}, "mean_difference": 0.0775, "mean_absolute_difference_as_percent_of_the_mean_size": 18.6, "mean_absolute_difference_in_changes_between_members_as_percent_of_their_mean_size": 16.9}, "rev-vdW-DF2 against r²SCAN+rVV10": {"on_each_member's_sign": {"agree": 3, "disagree": 0, "too_close_to_tell": 1}, "on_each_pair's_order": {"agree": 6, "disagree": 0}, "mean_difference": 0.18, "mean_absolute_difference_as_percent_of_the_mean_size": 34.3, "mean_absolute_difference_in_changes_between_members_as_percent_of_their_mean_size": 8.9}, "ωB97M-V against r²SCAN+rVV10": {"on_each_member's_sign": {"agree": 3, "disagree": 0, "too_close_to_tell": 1}, "on_each_pair's_order": {"agree": 6, "disagree": 0}, "mean_difference": -0.0325, "mean_absolute_difference_as_percent_of_the_mean_size": 7.1, "mean_absolute_difference_in_changes_between_members_as_percent_of_their_mean_size": 7.9}, "RPBE against r²SCAN+rVV10": {"on_each_member's_sign": {"agree": 3, "disagree": 0, "too_close_to_tell": 1}, "on_each_pair's_order": {"agree": 5, "disagree": 1}, "mean_difference": 1.08, "mean_absolute_difference_as_percent_of_the_mean_size": 205.7, "mean_absolute_difference_in_changes_between_members_as_percent_of_their_mean_size": 79.7}}}, {"quantity": "the energy of the whole removal from this site by that reagent, in eV", "methods_and_checks": ["A model of a step in thermal atomic layer etching. Materials and reagents are varied systematically, so this pair needn't be a known or workable etch. Each value is the energy of its equation's right side less the left, so a large positive one is a very unfavourable step. What isn't in square brackets is a gas. Each gas is the one written molecule, though some would condense or form dimers, as those of Al and Ga do strongly. Plane-wave PAW DFT, with no zero-point terms. Learned potentials proposed the structures, r²SCAN+rVV10 converged them, and any other method is a single point on those. RPBE has no dispersion term, so can put a state that dispersion binds, as it does a large adsorbed molecule, far too high. This sort missed our check against the temperatures at which chlorosilanes and TiCl₄ begin to etch fluoride powders, which tests only an order. Over 17 cases, the energy of an atom's whole removal from one flat face in r²SCAN+rVV10 put 28 of 38 like pairs (74%) in the measured order, where the mark was 75% and chance gives 50%. Those cases rest on seven slabs, and no other ligand or sort of surface was tested. With two or more ligands on the atom, one search alone can miss a far lower form. "], "members": [{"member": "1", "note": "[surface] + Sn(acac)₂ → [vacancy] + HfF₃(acac) + SnF(acac). This slab ends otherwise than ZrF₄'s of the same face, with two terminal F on the site for one, so their difference isn't the element's.", "r²SCAN+rVV10": 2.43, "HSE06-D3(BJ)": 2.27, "rev-vdW-DF2": 1.91, "RPBE": 0.64, "ωB97M-V": 2.42}, {"member": "2", "note": "[surface] + 2 Sn(acac)₂ → [vacancy] + HfF₂(acac)₂ + 2 SnF(acac). This slab ends otherwise than ZrF₄'s of the same face, with two terminal F on the site for one, so their difference isn't the element's.", "r²SCAN+rVV10": 1.93, "HSE06-D3(BJ)": 1.78, "rev-vdW-DF2": 1.47, "RPBE": 0.21, "ωB97M-V": 1.9}, {"member": "3", "note": "[surface] + 3 Sn(acac)₂ → [vacancy] + HfF(acac)₃ + 3 SnF(acac). This slab ends otherwise than ZrF₄'s of the same face, with two terminal F on the site for one, so their difference isn't the element's.", "r²SCAN+rVV10": 1.96, "HSE06-D3(BJ)": 1.87, "rev-vdW-DF2": 1.57, "RPBE": 0.44, "ωB97M-V": 1.95}, {"member": "4", "note": "[surface] + 4 Sn(acac)₂ → [vacancy] + Hf(acac)₄ + 4 SnF(acac). This slab ends otherwise than ZrF₄'s of the same face, with two terminal F on the site for one, so their difference isn't the element's. Its own record lists a doubt.", "r²SCAN+rVV10": 2.0, "HSE06-D3(BJ)": 1.94, "rev-vdW-DF2": 1.65, "RPBE": 0.78, "ωB97M-V": 1.92}], "agreement": {"margin": 0.03, "all methods but RPBE": {"on_each_member's_sign": {"agree": 4, "disagree": 0}, "on_each_pair's_order": {"agree": 3, "disagree": 0, "too_close_to_tell": 3}}, "all methods": {"on_each_member's_sign": {"agree": 4, "disagree": 0}, "on_each_pair's_order": {"agree": 2, "disagree": 1, "too_close_to_tell": 3}}, "HSE06-D3(BJ) against r²SCAN+rVV10": {"on_each_member's_sign": {"agree": 4, "disagree": 0}, "on_each_pair's_order": {"agree": 5, "disagree": 0, "too_close_to_tell": 1}, "mean_difference": -0.115, "mean_absolute_difference_as_percent_of_the_mean_size": 5.5, "mean_absolute_difference_in_changes_between_members_as_percent_of_their_mean_size": 23.4}, "rev-vdW-DF2 against r²SCAN+rVV10": {"on_each_member's_sign": {"agree": 4, "disagree": 0}, "on_each_pair's_order": {"agree": 5, "disagree": 0, "too_close_to_tell": 1}, "mean_difference": -0.43, "mean_absolute_difference_as_percent_of_the_mean_size": 20.7, "mean_absolute_difference_in_changes_between_members_as_percent_of_their_mean_size": 37.7}, "ωB97M-V against r²SCAN+rVV10": {"on_each_member's_sign": {"agree": 4, "disagree": 0}, "on_each_pair's_order": {"agree": 3, "disagree": 0, "too_close_to_tell": 3}, "mean_difference": -0.0325, "mean_absolute_difference_as_percent_of_the_mean_size": 1.6, "mean_absolute_difference_in_changes_between_members_as_percent_of_their_mean_size": 14.9}, "RPBE against r²SCAN+rVV10": {"on_each_member's_sign": {"agree": 4, "disagree": 0}, "on_each_pair's_order": {"agree": 4, "disagree": 1, "too_close_to_tell": 1}, "mean_difference": -1.56, "mean_absolute_difference_as_percent_of_the_mean_size": 75.1, "mean_absolute_difference_in_changes_between_members_as_percent_of_their_mean_size": 124.0}}}]}